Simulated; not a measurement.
{"title": "HBr splitting its H–Br bond, from starts over GaBr₂ and P, on bare GaP(110) (after 2 HBr)", "sort": "a cation's further halogenation", "process": "chemical etching, by neutral molecules or atoms in a vacuum, with no ions, light or solvent", "equation": "*GaBr₂ + HBr(g) → *GaBr₂–Br + H (on 1 P), where Br65 is shared with Ga52", "notation": "A star marks an atom that is bound to the rest of the solid, a dot a dangling bond, and (g) one molecule or atom in the gas. A cation is written with every halogen that touches it, shared ones included, and without its other anions, so that isn't its valence.", "surface": "bare GaP(110). The surface had already been through *Ga + *P + HBr(g) → *Ga–Br + *P–H. Then came *GaBr + *P + HBr(g) → *GaBr–Br + *P–H. Each earlier step gave the lowest such product that a search found, whatever its barrier.", "molecules": ["HBr, hydrogen bromide"], "series": [{"series": "A molecule parts over two of the surface's atoms (the etchant: HBr; the proton's relay: none; the earlier steps: 2 × HBr on one cation; the atoms to which its halves are drawn: a cation and P)", "what_changes": "the surface and its site", "here": "bare GaP(110); Ga and P"}, {"series": "A molecule parts over two of the surface's atoms (the etchant: HBr; the proton's relay: none; the surface: bare GaP(110); the atoms to which its halves are drawn: Ga and P; the earlier steps' gas: HBr)", "what_changes": "the number of earlier steps on that atom", "here": "2"}, {"series": "A molecule parts over two of the surface's atoms (the etchant: HX; the proton's relay: none; the surface: bare GaP(110); the earlier steps: 2 × HX on one Ga; the atoms to which its halves are drawn: Ga and P)", "what_changes": "the halogen X", "here": "Br"}], "method": {"slab": "The slab was cut from the bulk crystal, with 5 atomic layers and a bare, relaxed back. The lowest 2 are held. For this record DFT relaxed all but the 24 held atoms of the slab's 64 (Ga₃₀P₃₀H₂Br₂), in a periodic cell of 11.53 by 10.87 Å at 90° (1.25 nm²) that is 25 Å high.", "dft": "Plane-wave PAW DFT, with a cutoff of 510 eV (around which the plane waves fade out), a 2×2 mesh of k-points shifted from Γ by 0.5 and 0.5 of a step, Gaussian smearing of 0.01 eV and a dipole correction. Each gas is one molecule in a box, at the same cutoff. Structures were converged on r²SCAN+rVV10's own forces, to 0.03 eV/Å unless a doubt says otherwise, by our optimiser, in which a learned potential only chooses the next point. Each energy is then a single point with a search for lower electronic states, magnetic ones included. The values in HSE06-D3(BJ), rev-vdW-DF2, RPBE and ωB97M-V are such single points on r²SCAN+rVV10's structures, and not those methods' own minima or saddles. RPBE has no dispersion term, so can put a state that dispersion binds, as it does a large adsorbed molecule, far too high.", "search": "Paths were searched with the potential PET-MAD (PET-MAD-S 1.6, learned from r²SCAN without spin), with D3(BJ) added. From 4 choices of reacting atoms it relaxed 103 poses with the bonds half made, tried to climb from 11 of them to saddles, and drove the bonds from 26 other starts, and found 21 paths, repeats included. One of the lowest paths was then tried in DFT. Each saddle has a negative curvature in DFT, and was followed down on both sides. A lower path, or another reaction altogether, may exist. Any barrier between the gas and the path's start wasn't searched for in DFT. Beside those counts, a second search from 27 new starts, with another learned potential, offered DFT no further path.", "zero_point_terms": "They are harmonic, from the vibrations of 13 atoms at and around the reacting bonds, with all the others held.", "warnings": "The optimiser's points go through the program's interface for dynamics, which can warn of a trajectory's energy whenever the search jumps to an unrelated structure. A real change of electronic state at a given structure shows against its single point, and is then listed as a doubt."}, "known_errors": ["This sort of step hasn't been checked against measurements. Where 17 saddles from the same search were set against experiments, mostly for small molecules on silicon and metals, r²SCAN+rVV10's energy from the gas was off by 0.38 eV on average (70% of their mean size), and too low in 16.", "In a random 44 steps with a whole barrier, a harder search from another seed moved that by a mean 0.04 eV (3%), and lowered no highest saddle by over 0.05 eV, but in two it found only a barrier 0.3 or 0.5 eV (5 or 48%) higher. Of eight with a partial or stray path, it lowered one by 1.05 eV (75% of those barriers' mean). Of 11 with no barrier, it gave a saddle in one. ", "Energies are electronic ones, extrapolated to no smearing, with no zero-point, thermal or entropy terms and no spin–orbit coupling. They hold for this slab and coverage, and the slab's size wasn't varied for this case.", "A surface that earlier steps prepared may not be in its lowest form. "], "doubts": ["Some of these results are doubtful; see the notes after them."], "reacting_bonds": {"mechanism_searched": "The molecule's Br goes to Ga. Its H is drawn towards P, but may end elsewhere.", "site_and_mechanism": "over two atoms that aren't bonded", "bonds_to_form": ["Ga49–Br65"], "bonds_to_break": ["Br65–H66"], "pairs_that_the_search_drew_together": ["P57–H66"]}, "outcome": "One saddle was found on the path. On its path the gas has already split at other atoms by the path's start, at -1.14 eV in r²SCAN+rVV10, and the way on to the named cation is uphill. The lowest product found is another form of *GaBr₂–Br + H (on 1 P).", "values": [{"quantity": "barrier, for a later part of the step", "definition": "The energy of the saddle less that of the path's start.", "eV": {"r²SCAN+rVV10": 1.09, "HSE06-D3(BJ)": 1.16, "rev-vdW-DF2": 0.96, "RPBE": 0.88, "ωB97M-V": 1.02}, "agreement": "The slab's 4 methods with dispersion span 0.20 eV, or 18% of r²SCAN+rVV10's value.", "zero_point_term_to_add_eV": {"r²SCAN+rVV10": -0.02}}, {"quantity": "saddle's energy from the gas, for a later part of the step", "definition": "The energy of the saddle less that of the reactants apart. It's negative where the saddle lies below the gas's level.", "eV": {"r²SCAN+rVV10": -0.05, "HSE06-D3(BJ)": -0.04, "rev-vdW-DF2": -0.05, "RPBE": 0.4, "ωB97M-V": 0.0}, "agreement": "The slab's 4 methods with dispersion span 0.05 eV. RPBE, without dispersion, has the opposite sign to r²SCAN+rVV10.", "zero_point_term_to_add_eV": {"r²SCAN+rVV10": 0.05}}, {"quantity": "reverse barrier, for a part of the step", "definition": "The energy of the saddle less that of the path's end.", "eV": {"r²SCAN+rVV10": 0.39, "HSE06-D3(BJ)": 0.38, "rev-vdW-DF2": 0.33, "RPBE": 0.36, "ωB97M-V": 0.41}, "agreement": "The slab's 4 methods with dispersion span 0.08 eV, or 21% of r²SCAN+rVV10's value.", "zero_point_term_to_add_eV": {"r²SCAN+rVV10": -0.01}}, {"quantity": "adsorption energy", "definition": "The energy of the adsorbed complex less that of the reactants apart. It's negative where the gas binds, before it reacts. Only places near the reacting sites were searched.", "eV": {"HSE06-D3(BJ)": -0.83, "rev-vdW-DF2": -0.66, "RPBE": -0.12, "ωB97M-V": -0.65}, "zero_point_term_to_add_eV": {"r²SCAN+rVV10": 0.03}}, {"quantity": "reaction energy", "definition": "The energy of the path's end less that of the reactants apart. It's negative where the step releases energy. The product is the minimum in which this path ends, and may not be the lowest.", "eV": {"r²SCAN+rVV10": -0.44, "HSE06-D3(BJ)": -0.42, "rev-vdW-DF2": -0.39, "RPBE": 0.05, "ωB97M-V": -0.41}, "agreement": "The slab's 4 methods with dispersion agree on the sign, and span 0.05 eV, or 11% of r²SCAN+rVV10's value. RPBE, without dispersion, has the opposite sign to r²SCAN+rVV10.", "zero_point_term_to_add_eV": {"r²SCAN+rVV10": 0.06}}, {"quantity": "reaction energy to the lowest product found", "definition": "The energy of the same bond's splitting, to the lowest product found, which another step's search on this surface had reached, and DFT relaxed again here. No path to that product was calculated. This case's series take this value. In it Ga49 is bonded to Br65, P59, Br63 and Br61; Br65 is bonded to Ga49; H66 is bonded to P43. The lowest product also has Ga54–Br61 formed, and Ga49–P55 parted, which its energy includes.", "eV": {"r²SCAN+rVV10": -1.06, "HSE06-D3(BJ)": -1.08, "rev-vdW-DF2": -0.91, "RPBE": -0.5, "ωB97M-V": -1.09}, "agreement": "The slab's 4 methods with dispersion agree on the sign, and span 0.18 eV, or 17% of r²SCAN+rVV10's value. RPBE, without dispersion, has the same sign as r²SCAN+rVV10."}], "notes": ["No rate is given, since the barrier or the vibrations that were calculated don't support one."], "states": {"about": "All of these are r²SCAN+rVV10's, unless a key names another method. An atom's number is its place in the cell, and a bonded neighbour is any atom within about 1.3 times the sum of the covalent radii, which at a saddle can be a mere contact. Energies count from the surface before the step, with any arriving gas far away. An imaginary wavenumber is from DFT's curvature along a direction that the optimiser's model gave, so its size is a lower limit. Stiff vibrations are the harmonic ones above 1300 cm⁻¹, of the atoms around the reacting bonds alone. A slab's gap and edges are those of the whole thin slab at its k-points, surface states and underside included, so they aren't the material's own. Those points omit Γ, so they can overstate even the slab's gap, and serve only to compare states. Where a molecule has no bound empty level, its LUMO is a state of its box. The dipole is the whole cell's, and is positive where its positive end is on top.", "in_order": [{"state": "the surface before the step", "is": "a minimum", "stiff_vibrations_per_cm": [2398, 2399], "bonded_neighbours_Å": {"Ga49": "Br61 2.28, Br63 2.54, P55 2.35, P59 2.35", "P57": "Ga53 2.29, Ga51 2.29, Ga42 2.43"}, "bader_charges_e": {"Ga49": 1.19, "P57": -0.76}, "gap_eV": {"r²SCAN+rVV10": 1.8, "HSE06-D3(BJ)": 2.25}, "band_edges_from_the_vacuum_eV": {"r²SCAN+rVV10": {"highest_filled": -5.99, "lowest_empty": -4.19}, "HSE06-D3(BJ)": {"highest_filled": -6.24, "lowest_empty": -3.99}}, "dipole_e_Å": -0.08}, {"state": "the arriving gas", "is": "a molecule of HBr", "lengths_Å": {"Br65–H66": 1.42}, "stiff_vibrations_per_cm": [2637], "bonded_neighbours_Å": {"Br65": "H66 1.42", "H66": "Br65 1.42"}, "bader_charges_e": {"Br65": -0.13, "H66": 0.13}, "homo_lumo_gap_eV": {"r²SCAN+rVV10": 6.8, "HSE06-D3(BJ)": 7.31}}, {"state": "the adsorbed complex", "is": "a minimum off the path, the lowest that was found with the gas whole, which may lie at another site", "lengths_Å": {"Br65–H66": 1.51, "Br65–Ga51": 2.63, "H66–Br61": 2.08}, "stiff_vibrations_per_cm": [1695, 2395, 2402], "bonded_neighbours_Å": {"Ga51": "P45 2.30, P57 2.32, P55 2.36, Br65 2.63", "Br61": "Ga49 2.36", "Br65": "H66 1.51, Ga51 2.63", "H66": "Br65 1.51"}, "bader_charges_e": {"Ga51": 0.94, "Br61": -0.48, "Br65": -0.25, "H66": 0.26, "sum over the atoms from the gas": 0.01}, "gap_eV": {"r²SCAN+rVV10": 1.85, "HSE06-D3(BJ)": 2.3}, "dipole_e_Å": 0.19, "other_bonds_since_the_reactants": "Ga51–Br65 formed"}, {"state": "the path's start", "is": "a minimum", "energy_eV": -1.14, "lengths_Å": {"Ga49–Br65": 5.04, "Br65–H66": 2.78, "P57–H66": 1.42}, "stiff_vibrations_per_cm": [2269, 2387, 2398], "bonded_neighbours_Å": {"Ga49": "Br61 2.27, Br63 2.48, P55 2.34, P59 2.36", "P57": "H66 1.42, Ga53 2.33, Ga51 2.34, Ga42 2.46", "Br65": "Ga52 2.41", "H66": "P57 1.42"}, "bader_charges_e": {"Ga49": 1.21, "P57": -0.12, "Br65": -0.58, "H66": -0.43, "sum over the atoms from the gas": -1.01}, "gap_eV": {"r²SCAN+rVV10": 1.46, "HSE06-D3(BJ)": 1.95}, "dipole_e_Å": -0.19, "other_bonds_since_the_reactants": "Ga52–Br65 formed"}, {"state": "the saddle", "is": "a saddle", "energy_eV": -0.05, "lengths_Å": {"Ga49–Br65": 3.24, "Br65–H66": 3.14, "P57–H66": 1.41}, "angles_deg": {"H66–Br65–Ga49": 95}, "imaginary_wavenumber_per_cm": 86, "stiff_vibrations_per_cm": [2322, 2335, 2403], "bonded_neighbours_Å": {"Ga49": "Br61 2.25, Br63 2.33, P55 2.30", "P57": "H66 1.41, Ga51 2.32, Ga53 2.36, Ga42 2.46", "Br65": "Ga52 2.49", "H66": "P57 1.41"}, "bader_charges_e": {"Ga49": 1.25, "P57": -0.12, "Br65": -0.6, "H66": -0.45, "sum over the atoms from the gas": -1.05}, "gap_eV": {"r²SCAN+rVV10": 1.46, "HSE06-D3(BJ)": 1.94}, "dipole_e_Å": 0.04, "other_bonds_since_the_reactants": "Ga52–Br65 formed, and Ga49–P59 parted"}, {"state": "the path's end", "is": "a minimum", "energy_eV": -0.44, "lengths_Å": {"Ga49–Br65": 2.43, "Br65–H66": 3.26, "P57–H66": 1.41}, "stiff_vibrations_per_cm": [2321, 2365, 2408], "bonded_neighbours_Å": {"Ga49": "Br61 2.27, Br63 2.38, Br65 2.43, P55 2.37", "P57": "H66 1.41, Ga51 2.32, Ga53 2.35, Ga42 2.46", "Br65": "Ga49 2.43, Ga52 2.71", "H66": "P57 1.41"}, "bader_charges_e": {"Ga49": 1.31, "P57": -0.12, "Br65": -0.53, "H66": -0.47, "sum over the atoms from the gas": -0.99}, "gap_eV": {"r²SCAN+rVV10": 1.58, "HSE06-D3(BJ)": 2.07}, "dipole_e_Å": -0.01, "other_bonds_since_the_reactants": "Ga52–Br65 formed, and Ga49–P59 parted"}]}, "structures": {"about": "Positions in Å of the reacting groups and the atoms that hold them, with the vacuum along +z. The minima and saddles are r²SCAN+rVV10's. The slab is periodic in its plane, so two bonded atoms may be printed a cell apart.", "the path's start": "Ga42 9.58 2.81 11.87; Ga49 3.83 1.42 15.10; Ga51 7.60 0.09 13.50; Ga52 7.71 5.64 13.89; Ga53 11.58 0.09 13.49; P55 5.86 1.53 13.92; P57 9.59 1.27 13.78; P59 1.79 1.53 13.92; Br61 3.81 0.08 16.93; Br63 3.81 3.81 15.76; Br65 7.99 4.19 15.79; H66 9.57 2.07 14.95", "the saddle": "Ga42 9.58 2.79 11.89; Ga49 4.95 2.26 15.75; Ga51 7.73 0.02 13.52; Ga52 7.63 5.65 13.85; Ga53 11.78 0.21 13.49; P55 6.01 1.57 13.83; P57 9.69 1.24 13.79; P59 2.05 1.45 14.09; Br61 5.04 1.05 17.66; Br63 3.65 4.18 15.91; Br65 7.52 4.21 15.89; H66 9.59 2.05 14.95", "the path's end": "Ga42 9.60 2.78 11.89; Ga49 5.73 2.80 16.00; Ga51 7.71 0.06 13.54; Ga52 7.64 5.75 13.69; Ga53 11.80 0.22 13.46; P55 6.06 1.65 13.96; P57 9.71 1.22 13.79; P59 2.08 1.43 14.07; Br61 5.81 1.54 17.89; Br63 3.79 4.17 15.90; Br65 7.61 4.34 16.01; H66 9.64 2.03 14.94"}, "notes_on_the_results": {"doubts": ["At the path's start Br65–H66 parted already. No saddle was located for that, and one may lie higher."]}, "run_times": ["search for the lowest product with the learned potential PET-MAD and D3(BJ), 2 runs (62 to 64 atoms): 84 to 169 s each on 16 vCPUs (AMD EPYC, Intel Xeon).", "r²SCAN+rVV10 relaxation, with the learned potential PET-MAD choosing the steps, 10 runs (60 to 66 atoms): 37 to 722 s each on 16 vCPUs (AMD EPYC, AMD EPYC 9755, Intel Xeon, Intel Xeon 6975P-C).", "r²SCAN+rVV10 single point, with a search for lower electronic states, 13 runs (60 to 66 atoms): 83 to 177 s each on 16 vCPUs (Intel Xeon, Intel Xeon 6975P-C, Intel Xeon Platinum 8488C).", "r²SCAN+rVV10 relaxation of a molecule in the DFT code, with the learned potential PET-MAD choosing the steps (2 atoms): 11 s on 8 vCPUs (AMD EPYC).", "r²SCAN+rVV10 single point of a molecule in the DFT code, with a search for lower electronic states (2 atoms): 13 s on 8 vCPUs (AMD EPYC).", "relaxations with the learned potential PET-MAD and D3(BJ) (64 atoms): 66 s on 8 vCPUs (Intel Xeon).", "search for the step's paths with the learned potential PET-MAD and D3(BJ) (66 atoms): 1,831 s on 16 vCPUs (AMD EPYC).", "starts for a second search with the learned potential PET-MAD and D3(BJ) (66 atoms): 133 s on 8 vCPUs (Intel Xeon).", "searches for saddles and their ends with a learned potential, and not DFT (66 atoms): 40 s on one shared H100.", "r²SCAN+rVV10 search for saddles and their ends in the DFT code, with the learned potential PET-MAD choosing the steps, 3 runs (66 atoms): 468 to 857 s each on 16 vCPUs (AMD EPYC 9755, Intel Xeon 6975P-C).", "rev-vdW-DF2 single point, with a search for lower electronic states, 3 runs (64 to 66 atoms): 50 to 82 s each on 16 vCPUs (AMD EPYC, Intel Xeon, Intel Xeon 6975P-C).", "RPBE single point, with a search for lower electronic states, 3 runs (64 to 66 atoms): 39 to 260 s each on 16 vCPUs (AMD EPYC, Intel Xeon Platinum 8488C).", "HSE06-D3(BJ) single point, with a search for lower electronic states, 3 runs (64 to 66 atoms): 18 to 20 s each on one H100.", "ωB97M-V single point, with a search for lower electronic states, 3 runs (64 to 66 atoms): 38 to 42 s each on one H100.", "rev-vdW-DF2 single point of a molecule in the DFT code, with a search for lower electronic states (2 atoms): 11 s on 8 vCPUs (AMD EPYC).", "RPBE single point of a molecule in the DFT code, with a search for lower electronic states (2 atoms): 6 s on 8 vCPUs (AMD EPYC).", "HSE06-D3(BJ) single point of a molecule in the DFT code, with a search for lower electronic states (2 atoms): 15 s on 8 vCPUs (AMD EPYC).", "ωB97M-V single point of a molecule in the DFT code, with a search for lower electronic states (2 atoms): 37 s on 8 vCPUs (AMD EPYC).", "rev-vdW-DF2 single points on 3 structures in the DFT code, with a search for lower electronic states (66 atoms): 191 s on 16 vCPUs (AMD EPYC).", "RPBE single points on 3 structures in the DFT code, with a search for lower electronic states (66 atoms): 192 s on 16 vCPUs (Intel Xeon).", "HSE06-D3(BJ) single points on 3 structures in the DFT code, with a search for lower electronic states (66 atoms): 56 s on one H100.", "ωB97M-V single points on 3 structures in the DFT code, with a search for lower electronic states (66 atoms): 127 s on one H100.", "r²SCAN+rVV10 force constants by finite differences in the DFT code, 5 runs (64 to 66 atoms): 597 to 3,034 s each on 16 vCPUs (AMD EPYC, AMD EPYC 9755, Intel Xeon).", "r²SCAN+rVV10 force constants by finite differences in the DFT code (2 atoms): 19 s on 8 vCPUs (AMD EPYC)."]}